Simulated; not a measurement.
{"formula": "SrCaAuBi", "space_group": "F-43m", "property": "phonon spectrum", "method": {"name": "harmonic phonons by finite displacements in r²SCAN+rVV10", "program": "The DFT code for the forces and phonopy 4.13 for the interpolation, with our own scripts for the force constants and sums", "known_error": "In our tests of r²SCAN on insulators without moments, the highest optical frequency at Γ, without any longitudinal shift, was typically 1.3% from the measured one (91 crystals) and the entropy at 298 K 1.2% (62), with nine in ten within about 6 and 4%, but one soft polar mode was 30% too low."}, "notes": ["The force constants are from frozen waves at 6 distinct wavevectors, on a superlattice that is at least 15 Å across.", "The LO–TO splitting is from Born charges and ε∞ found by perturbation theory with r²SCAN.", "The optical frequencies at Γ are without the shift of the longitudinal modes.", "The sums over the modes are given whether or not the crystal survives to each temperature, and leave out anharmonicity and thermal expansion.", "An instability between the calculated wavevectors could be missed, as could a weak one to a uniform strain.", "The Debye temperature is that of a Debye spectrum with the same mean frequency, and can lie far from the usual one, which rests on the sound waves.", "The dispersion's lines are in the reciprocal axes of the conventional cell, and run from Γ up to the wave that doubles the primitive cell. A point with * is interpolated, which is least sure for the lowest branches, and can make a real mode imaginary. At ζ = 0 the longitudinal modes have their shift for that direction.", "The vibrations are calculated without spin–orbit coupling, which can shift them with such heavy atoms.", "The remaining notes are on the crystal's structure and ground state.", "The ground state's two gaps alone don't show whether spin–orbit coupling has inverted the bands.", "Without spin–orbit coupling, the gap in r²SCAN+rVV10 of a compound of Pb, Bi or Po can be far wider than the real one, as it is in PbTe and Bi₂Te₃.", "With spin–orbit coupling a gap in r²SCAN+rVV10 is usually too narrow, unless the bands are inverted, so it needn't be nearer the real one than the gap without."], "structure": {"cell": {"a": 7.726}, "sites": [["Sr", "4a", 0, 0, 0], ["Ca", "4b", 0.5, 0.5, 0.5], ["Au", "4c", 0.25, 0.25, 0.25], ["Bi", "4d", 0.75, 0.75, 0.75]], "relaxed_in": "r²SCAN+rVV10", "starting_structure": "a calculated one from the Alexandria database"}, "values": {"has_imaginary_modes": false, "highest_frequency_cm-1": 189, "optical_frequencies_at_gamma_cm-1": [41, 41, 41, 114, 114, 114, 150, 150, 150], "highest_longitudinal_frequency_at_gamma_cm-1": 157, "frequencies_at_zone_boundary_cm-1": {"L": [28, 28, 34, 56, 56, 78, 115, 115, 116, 142, 144, 144], "X": [32, 32, 35, 43, 43, 78, 84, 96, 96, 155, 155, 189]}, "dispersion_cm-1": {"(ζ, 0, 0)": {"ζ = 0": [0, 0, 0, 41, 41, 41, 114, 114, 131, 150, 150, 157], "ζ = 1/4*": [14, 14, 28, 43, 43, 48, 110, 110, 130, 151, 151, 159], "ζ = 1/2": [24, 24, 32, 46, 46, 67, 102, 102, 117, 154, 154, 171], "ζ = 3/4*": [30, 30, 34, 45, 45, 76, 95, 97, 97, 155, 155, 184], "ζ = 1": [32, 32, 35, 43, 43, 78, 84, 96, 96, 155, 155, 189]}, "(ζ, ζ, 0)": {"ζ = 0": [0, 0, 0, 41, 41, 41, 114, 114, 131, 150, 150, 157], "ζ = 1/4*": [18, 22, 31, 44, 45, 55, 106, 121, 127, 146, 150, 158], "ζ = 1/2": [27, 28, 33, 48, 52, 74, 94, 119, 124, 142, 148, 155], "ζ = 3/4*": [31, 32, 34, 49, 55, 68, 87, 104, 111, 147, 149, 174], "ζ = 1": [32, 32, 35, 43, 43, 78, 84, 96, 96, 155, 155, 189]}, "(ζ, ζ, ζ)": {"ζ = 0": [0, 0, 0, 41, 41, 41, 114, 114, 131, 150, 150, 157], "ζ = 1/8*": [15, 15, 24, 42, 42, 46, 115, 115, 127, 149, 149, 157], "ζ = 1/4*": [24, 24, 32, 47, 47, 60, 116, 116, 122, 148, 148, 154], "ζ = 3/8*": [27, 27, 34, 53, 53, 72, 115, 115, 120, 145, 145, 146], "ζ = 1/2": [28, 28, 34, 56, 56, 78, 115, 115, 116, 142, 144, 144]}}, "density_of_states": {"bin_width_cm-1": 10, "percent_of_modes": [0, 1, 11, 13, 8, 9, 3, 5, 1, 6, 7, 7, 4, 0, 11, 9, 3, 2, 1]}, "mean_frequency_cm-1": 87, "mean_frequency_by_element_cm-1": {"Sr": 108, "Ca": 137, "Au": 33, "Bi": 70}, "debye_temperature_of_the_mean_frequency_K": 167, "widest_gap_cm-1": 9, "branch_groups": [{"branches": 9, "range_cm-1": [0, 131], "kinetic_energy_percent": {"Au": 33, "Bi": 31, "Sr": 27}}, {"branches": 3, "range_cm-1": [140, 189], "kinetic_energy_percent": {"Ca": 73, "Sr": 20}}], "zero_point_energy_meV_per_atom": 16.2, "vibrational_free_energy_meV_per_atom": {"50 K": 13, "100 K": 3, "200 K": -33, "298 K": -81, "600 K": -272, "1000 K": -586}, "vibrational_entropy_J_per_K_mol_atoms": {"50 K": 13.1, "100 K": 26.0, "200 K": 41.9, "298 K": 51.5, "600 K": 68.8, "1000 K": 81.5}, "isochoric_heat_capacity_J_per_K_mol_atoms": {"50 K": 15.4, "100 K": 21.4, "200 K": 23.9, "298 K": 24.5, "600 K": 24.8, "1000 K": 24.9}, "isochoric_specific_heat_at_298_K_J_per_g_K": 0.183, "mean_on_site_force_constant_N_per_m": {"Sr": 67, "Ca": 46, "Au": 13, "Bi": 73}, "rms_displacement_along_one_axis_at_298_K_Å": {"Sr": 0.117, "Ca": 0.124, "Au": 0.199, "Bi": 0.114}, "rms_displacement_along_one_axis_at_0_K_Å": {"Sr": 0.046, "Ca": 0.058, "Au": 0.053, "Bi": 0.037}}, "ground_state": {"method": "r²SCAN+rVV10", "program": "dft", "energy_above_hull_meV_per_atom": 54, "magnetic_order": "none"}, "notes_on_the_results": {"notes": ["The zone's boundary is listed only where a wave doubles the cell. The softest mode there has 95% of its kinetic energy on Au, and moves the atoms mostly across the wavevector. Au moves furthest."]}, "run_times": {"this_property": ["r²SCAN+rVV10 single point (4 atoms, 8×8×8 k-mesh): 8 s on 4 vCPUs (AMD EPYC).", "r²SCAN+rVV10 single point, 18 runs: from 11 s (4 atoms, 8×8×8 k-mesh) to 66 s (16 atoms, 128 k-points) on 16 vCPUs (AMD EPYC), summing to 8.1 min.", "r²SCAN DFPT permittivity and Born charges with their ground state (4 atoms, 7×7×7 k-mesh, 11×11×11 k-mesh for the density and further k-points of its own for the field's response): 2.1 min on 4 vCPUs (AMD EPYC).", "phonopy, phonon spectrum and thermal properties from given force constants (4 atoms): 1 s on 4 vCPUs (Intel Xeon).", "phonopy, phonon density of states from given force constants (4 atoms): 1 s on 4 vCPUs (Intel Xeon).", "phonopy, phonon dispersion from given force constants (4 atoms): 1 s on 4 vCPUs (Intel Xeon).", "Together these used 2.3 vCPU-hours."]}}